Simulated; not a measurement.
{"formula": "RuAsO4", "space_group": "I4_1md", "property": "electric field gradients and quadrupole couplings", "method": {"name": "r²SCAN", "program": "dft", "known_error": "In our tests on 74 crystals, none a known magnet or with a U, 83 quadrupole couplings lay typically 10% from the measured ones, but small ones can be far off, and in four salts with nearly degenerate d orbitals Fe's Mössbauer splittings were mostly 1.6 to 3 times too large."}, "notes": ["The gradients are for atoms at rest. Vzz is the tensor's principal value of largest size. A coupling is the size of eQVzz/h, for the isotope's tabulated quadrupole moment Q (Stone, IAEA, INDC(NDS)-0833, 2021). A site's number counts its element's sites in the structure's order.", "The gradients are those of the magnetic state, whose order, uneven filling of the orbitals or slight distortion can give a site a gradient or an asymmetry that the structure's symmetry forbids. Where it makes a site's atoms differ, the largest is given. An NQR line leaves out the hyperfine field of that order, which would split it.", "The remaining notes are on the crystal's structure and ground state.", "Without a U, r²SCAN can turn an insulating oxide or halide with moments into a metal.", "r²SCAN can give a metal moments that are too large, or that the real one lacks, and can choose the wrong order."], "caution": "Some of these results are doubtful; see the notes after them.", "values": {"sites": {"Ru": {"Vzz_1e21_V_per_m2": -11.7, "asymmetry": 0.74, "isotope": "101Ru", "quadrupole_coupling_size_MHz": 130, "highest_NQR_line_MHz": 35.9}, "As": {"Vzz_1e21_V_per_m2": 7.07, "asymmetry": 0.48, "Vzz_axis": "at right angles to c (towards a neighbouring O)", "isotope": "75As", "quadrupole_coupling_size_MHz": 53.2, "highest_NQR_line_MHz": 27.6}, "O1": {"Vzz_1e21_V_per_m2": -14.3, "asymmetry": 0.84, "isotope": "17O", "quadrupole_coupling_size_MHz": 8.88, "highest_NQR_line_MHz": 2.41}, "O2": {"Vzz_1e21_V_per_m2": -12.1, "asymmetry": 0.67, "isotope": "17O", "quadrupole_coupling_size_MHz": 7.5, "highest_NQR_line_MHz": 2.1}}}, "structure": {"cell": {"a": 6.345, "c": 6.021}, "sites": [["Ru", "4a", 0, 0, 0], ["As", "4a", 0, 0, 0.4878], ["O", "8b", 0, 0.1921, 0.7235], ["O", "8b", 0, 0.191, 0.2558]], "relaxed_in": "r²SCAN", "starting_structure": "a calculated one from the Alexandria database"}, "ground_state": {"method": "r²SCAN", "program": "dft", "energy_above_hull_meV_per_atom": 40, "magnetic_order": "antiferromagnetic"}, "notes_on_the_results": {"notes": ["By Löwdin's projections, As's p orbital along the axis of Vzz holds 0.66 electrons, and the two across it 0.65 each on average. These counts move charge from anions to cations, so they compare only between sites with like neighbours, and to about 0.03 electron. In our tests an imbalance of under 0.2 electron followed the gradient poorly.", "At Ru, O1 and O2, a coarser mesh of k-points may change the gradient by up to a quarter, or by 0.04 × 10²¹ V/m² where it is small.", "Where the asymmetry is near 1, Vzz's sign and axis say little.", "The remaining notes are on the crystal's structure and ground state.", "The ground state leaves out spin–orbit coupling, which is strong on Ru, and can change or remove the moments, and with them the order and any gap."]}, "run_times": {"this_property": ["r²SCAN single point with electric field gradients, 2 runs (12 atoms, spin-polarised): 41 s (9×9×9 k-mesh) and 66 s (1,536 k-points) on 16 vCPUs (AMD EPYC).", "r²SCAN single point (12 atoms, 9×9×9 k-mesh, spin-polarised): 64 s on 16 vCPUs (AMD EPYC).", "Together these used 46 vCPU-minutes."]}}